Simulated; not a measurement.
{"formula": "YAgAu2", "space_group": "Fm-3m", "property": "Mössbauer parameters", "of": {"nucleus": "197Au"}, "method": {"name": "r²SCAN", "program": "dft", "known_error": "In our tests on ten salts, and no alloy, its splittings missed the measured ones by 0.4 mm/s on average, and by as much where they were small."}, "notes": ["The parameters are for atoms at rest. They are calculated with harder PAW data than usual. Velocities are for the γ ray of 77.3 keV.", "The line was fitted to shifts from −1.47 to +2.45 mm/s, so one outside that range may be further off.", "The values leave out spin–orbit coupling."], "values": {"sites": {"Au": {"isomer_shift_mm_per_s": null, "quadrupole_splitting_mm_per_s": 0}}}, "structure": {"cell": {"a": 6.864}, "sites": [["Y", "4a", 0, 0, 0], ["Ag", "4b", 0.5, 0.5, 0.5], ["Au", "8c", 0.25, 0.25, 0.25]], "relaxed_in": "r²SCAN", "starting_structure": "a calculated one from the Alexandria database"}, "ground_state": {"method": "r²SCAN", "program": "dft", "energy_above_hull_meV_per_atom": 55, "magnetic_order": "none"}, "notes_on_the_results": {"notes": ["At Au the isomer shift comes out as +5.62 mm/s.", "By Löwdin's projections, Au's d orbitals hold 9.68 electrons. These counts move charge from anions to cations, so they compare only between sites with like neighbours, and to about 0.03 electron.", "The isomer shift is against a source in Pt, from the density at the nucleus by a straight line that is fitted to the measured shifts of 12 sites. It misses those by nearly a fifth of their range, so the shift isn't given as a value."]}, "run_times": {"this_property": ["r²SCAN single point with electric field gradients, 2 runs (4 atoms, 800 eV cutoff): 19 s (17×17×17 k-mesh) and 81 s (23×23×23 k-mesh) on 4 vCPUs.", "r²SCAN single point (4 atoms, 14×14×14 k-mesh): 13 s on 4 vCPUs (AMD EPYC).", "Together these used 7.5 vCPU-minutes."]}}